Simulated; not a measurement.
{"formula": "BaAgSi", "space_group": "P2_13", "property": "optical response and colour of a metal", "method": {"name": "r²SCAN", "program": "dft", "known_error": "In our tests on 21 metals, its reflectance near 633 nm missed the measured one by 4 percentage points in the median, but by 19 to 28 in copper, TiN and AuAl₂, and in an earlier test by 38 in VN."}, "notes": ["The spectrum is that of independent particles, without local fields or spin–orbit coupling. The free electrons' damping isn't calculated, but taken as 0.1 eV. The transitions between bands are smeared by 0.1 eV, and their lifetimes, which would smooth peaks and dips, are left out.", "A reflectance is a flat surface's at normal incidence, and the colour is that of its mirror reflection in daylight. They and ε are means over polarisations. The film is free-standing and has that mean ε, and the sunlight is AM1.5G. The sphere is far smaller than the wavelength, and a value for a range is a mean over photon energy. The dip is the lowest clear local minimum from 390 to 750 nm, and its place is only rough.", "r²SCAN puts the filled d bands of Ag too high, so any transitions from them begin too low, in a true metal by some tenths of an eV.", "The lowest plasmon is taken as the first energy at which ε₁ rises through zero with an ε₂ under 2, or under 5 if that zero is sharp. The strongest peak of energy loss can lie far higher."], "structure": {"cell": {"a": 6.908}, "sites": [["Ba", "4a", 0.1097, 0.1097, 0.1097], ["Ag", "4a", 0.401, 0.401, 0.401], ["Si", "4a", 0.8283, 0.8283, 0.8283]], "relaxed_in": "r²SCAN", "starting_structure": "a guess, made by putting other elements into a known structure and scaling its cell"}, "values": {"unscreened_plasma_energy_of_free_electrons_eV": 1.54, "lowest_plasmon_eV": 1.08, "interband_onset_eV": null, "width_of_clear_window_above_plasmon_eV": 0.0, "reflectance_percent": {"450 nm": 50, "550 nm": 50, "633 nm": 43, "650 nm": 42}, "permittivity_at_633_nm": {"ε1": 10, "ε2": 15}, "dip_in_reflectance": {"wavelength_nm": 480, "reflectance_percent": 47}, "interband_ε2": {"0.5 eV": 62, "0.75 eV": 38, "1 eV": 6.3, "1.25 eV": 6.0, "1.5 eV": 14, "2 eV": 16, "3 eV": 12, "5 eV": 5.1}, "colour_CIELAB": {"L*": 75, "a*": -4, "b*": -1, "C*": 4}, "sunlight_absorbed_by_an_opaque_piece_percent": 53, "daylight_through_a_10_nm_film_percent": 25, "absorption_of_a_small_sphere_in_water_um2_per_um3": {"400 to 700 nm": 15, "700 to 1350 nm": 7.5}, "mean_interband_ε2_from_800_to_2500_nm": 22}, "ground_state": {"method": "r²SCAN", "program": "dft", "energy_above_hull_meV_per_atom": 90, "magnetic_order": "none"}, "notes_on_the_results": {"notes": ["The mean ε₁ first rises through zero at 0.13 eV, but with an ε₂ of 109 that is too damped to count as a plasmon. The lowest zero that is sharp, or has little loss, is the plasmon at 1.08 eV.", "Up to 8 eV, the mean ε₂ of the transitions between bands has local peaks of 62 at 0.5 eV and 19 at 2.2 eV. It is already over 1 at 0.3 eV, the lowest energy that is looked at, so no onset is given. It is over 1 at the plasmon, so no clear window, in which it would stay under 1, opens there.", "Between 0.5 and 5 eV, a small sphere of it in water absorbs with its most prominent peak at 1.04 eV, where its cross-section for each volume is 21 μm² per μm³ and ε is −3.2 + 5.2i. By 5 eV that cross-section has risen further, to 84. The sphere's plasmon needs ε₁ near −3.5 and a small ε₂."]}, "run_times": {"this_property": ["r²SCAN single point with independent-particle optics (12 atoms, 250 k-points, 178 bands, k·p interpolation between the k-points): 1.8 min on 4 vCPUs (AMD EPYC)."]}}